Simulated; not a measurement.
{"formula": "H5As3O10", "space_group": "P-1", "property": "relaxed structure and formation energy", "method": {"name": "r²SCAN+rVV10", "program": "dft", "known_error": "On layered crystals in our tests, it missed measured formation enthalpies by 0.08 eV per atom and volumes by 1.9% on average. Its competing phases and elements may have used one too. Put on one zero, their energies agreed within 0.13 meV per atom in nine of ten, but about one magnetic run in fifty ended in another state."}, "notes": ["The hull is built from a list of measured and predicted phases of these elements, in the same method. Most of those were relaxed by a learned potential and then loosely by DFT, which in a few left the potential's cell as it was.", "The formation energy leaves out zero-point energy, which matters with so much hydrogen.", "A label such as H1 counts that element's sites, in the structure's order.", "Our list of phases has no other structure of this formula, so none was compared.", "The gap in r²SCAN+rVV10 is typically 20 to 30% too narrow, by our tests."], "structure": {"cell": {"a": 4.666, "b": 5.645, "c": 7.128, "alpha": 100.49, "beta": 98.02, "gamma": 100.67}, "sites": [["H", "1a", 0, 0, 0], ["H", "2i", 0.2205, 0.6654, 0.8937], ["H", "2i", 0.439, 0.301, 0.3294], ["As", "1f", 0.5, 0, 0.5], ["As", "2i", 0.1079, 0.2591, 0.7727], ["O", "2i", 0.0004, 0.794, 0.021], ["O", "2i", 0.1817, 0.7349, 0.3979], ["O", "2i", 0.3228, 0.5515, 0.8169], ["O", "2i", 0.3097, 0.1987, 0.3945], ["O", "2i", 0.334, 0.0633, 0.7229]], "relaxed_in": "r²SCAN+rVV10", "before_relaxation": {"source": "a measured one from the Crystallography Open Database", "space_group": "P-1", "cell": {"a": 4.67, "b": 5.7, "c": 7.27, "alpha": 99.7, "beta": 98, "gamma": 99.8}, "sites": [["H", "1a", 0, 0, 0], ["H", "2i", 0.227, 0.652, 0.9], ["H", "2i", 0.4, 0.35, 0.361], ["As", "1f", 0.5, 0, 0.5], ["As", "2i", 0.0987, 0.2536, 0.7682], ["O", "2i", 0.012, 0.799, 0.029], ["O", "2i", 0.194, 0.745, 0.396], ["O", "2i", 0.303, 0.54, 0.807], ["O", "2i", 0.319, 0.203, 0.395], ["O", "2i", 0.324, 0.059, 0.715]]}}, "values": {"formation_energy_eV_per_atom": -1.202, "energy_above_hull_meV_per_atom": 0, "cohesive_energy_eV_per_atom": 3.94, "band_gap_eV": 4.18, "gap_is_direct": false, "least_direct_gap_eV": 4.22, "density_g_per_cm3": 3.63, "volume_Å3_per_atom": 9.92, "magnetic_order": "none", "dimensions_of_bonding": 2, "is_polar": false, "nearest_neighbours_Å": {"H–O": 0.98, "As–O": 1.68}, "neighbours": {"H1": "2 O at 1.20 Å (180° apart)", "H2": "1 O at 1.00 Å, facing 1 O at 1.64 Å (O–H···O 167°)", "H3": "1 O at 0.98 Å, facing 1 O at 1.82 Å (O–H···O 171°)", "As1": "6 O (2 at 1.76, 2 at 1.86 and 2 at 1.87 Å) [AsO₆ octahedron]", "As2": "4 O at 1.68 to 1.71 Å [AsO₄ tetrahedron, angles 104 to 120°]", "O1": "1 H at 1.20 Å and 1 As at 1.68 Å", "O2 and O5": "2 As at 1.69 to 1.87 Å (124 to 128° apart)", "O3 and O4": "1 H at 0.98 to 1.00 Å and 1 As at 1.71 to 1.76 Å"}, "lowest_mixture_of_other_formulas": [{"formula": "As2O5", "space_group": "P2_12_12_1", "share_of_atoms": 0.583, "formation_energy_eV_per_atom": -1.263, "structure_is_from": "the Materials Project"}, {"formula": "H2O", "space_group": "R-3", "share_of_atoms": 0.417, "formation_energy_eV_per_atom": -1.067, "structure_is_from": "the Materials Project"}], "energy_above_that_mixture_meV_per_atom": -21}, "measured": ["Measured at an unlisted temperature: a = 4.670 Å, b = 5.700 Å, c = 7.270 Å, α = 99.70°, β = 98.00° and γ = 99.80° (Jost et al., Acta Crystallographica 21, 808, 1966; COD 2310419). The relaxed volume is 3.6% smaller. In the measured cell, the relaxed fractional coordinates put every atom but H within 0.12 Å of its measured place, and every H within 0.42 Å. A measured place of H is often rough, above all where it was found with X-rays, which hardly see H and put it too near the atom that it is bonded to.", "Measured on (As2O5)3(H2O)5 (phase not stated): formation enthalpy -1007.5 kcal/mol (298 K).", "Measured on (As2O5)3(H2O)5 (phase not stated): formation enthalpy -4248.4 kJ/mol (298 K).", "Measured on (As2O5)3(H2O)5 (phase not stated): formation enthalpy -1007.5 kcal/mol, or -1.2136 eV/atom (298 K).", "Measured: volume 10.29 Å³/atom (diffraction)."], "notes_on_the_results": {"notes": ["DFT reaches this structure both by itself and after a learned potential has taken the relaxation's first steps. No distortion of lower symmetry was looked for, except any that an order of spins or orbitals brings, so the crystal may be unstable against one.", "Through its 6 O, As1 shares corners with 4 As (As–O–As 124 to 128°). Through its 4 O, As2 shares corners with 2 As (As–O–As 124 to 128°).", "The strongest bonds, judged by their lengths, form layers, and the shortest contact between those is H–O at 1.64 Å. Between atoms other than H it is O–O at 2.63 Å.", "The formation energy is relative to H₂ molecules, grey As and O₂ molecules.", "No moments survive from a start with parallel spins.", "The band gap is indirect, from a point near k = (0.07, 0.15, −0.46) to Γ. The least direct gap lies at Γ. Here k is in the reciprocal axes of the conventional cell."]}, "run_times": {"relaxation_and_ground_state": ["r²SCAN+rVV10 single point, 2 runs (18 atoms, 60 k-points, spin-polarised): 8 to 13 s each on 16 vCPUs (AMD EPYC).", "r²SCAN+rVV10 relaxation, 4 runs (18 atoms): from 9 s (40 k-points, 9 steps) to 20 s (60 k-points, 11 steps) on 16 vCPUs (AMD EPYC), summing to 55 s.", "r²SCAN+rVV10 single point with band energies, 2 runs (18 atoms, 60 k-points): 7 s (bands at 30 k-points) and 12 s (bands at 212 k-points) on 16 vCPUs (AMD EPYC).", "Together these used 25 vCPU-minutes."]}}